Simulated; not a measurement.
{"material": "amorphous SiO₂/largely crystalline HfO₂ with an oxide layer of 50% Nb and 50% Tm", "family": "dipole layers between amorphous silica and largely crystalline hafnia", "design": {"dopant": "Tm", "codopant": "Nb", "share": 50}, "added_cations_1e14_per_cm2": {"Nb": 3.63, "Tm": 3.63}, "method": "Learned potentials made this structure. NEP89 quenched the two films, and PET-MAD relaxed them, and then, with every mass set to 25 u, melted the middle of the stack at 5000 K, held it at 3200 K for 4.5 ps, cooled it to 1400 K in 9 ps and then to 100 K, and relaxed it. r²SCAN in our DFT code at 500 eV (PAW, Γ point, dipole correction) then relaxed it for up to 12 steps, towards 0.12 eV/Å. Atoms tagged 0 stayed where the potentials put them, and those tagged 2 moved as one body. The undoped stacks' and crystalline oxides' values were calculated beforehand in our DFT code, with the same PAW files. A threshold shift is the vacuum step of a blank, which is the same stack with a layer of HfO₂, less this stack's. The learned potential is poor for open 4f shells, so it melted Lu in place of Tm, and only the DFT relaxation tells the two apart. There Tm is trivalent, with its 4f electrons held in the core, so their levels are left out of the gap.", "check_against_measurements": "This method missed its check: for six elements, differences between mean shifts were 0.32 V off, where 0.25 was allowed and predicting no change gives 0.44. That supports a large change's direction, and not its size. The other quantities are unchecked. No measured shift was compared for Nb. No measured shift was compared for Tm.", "limits": "There is no silicon channel, gate metal or fixed charge, and the layer was put at the interface by hand. The potentials have no explicit long-range electrostatics. PET-MAD's energies favour large dipoles more than r²SCAN's do, so it probably exaggerates differences between layers. The slab's free faces can set its gap. The melt's height is fixed by an assumed volume for each oxide, which the added thickness mostly repeats.", "note": "This is one small glass. Its step scatters from glass to glass by 0.6 to 1.2 V, depending on the layer, so only the mean of many is a prediction. A state's shares are as our DFT code divides it among the atoms, and another division would give other shares.", "caution": "Some of these results are doubtful; see the notes after them.", "zero_of_the_shifts": "The blank only adds HfO₂ to HfO₂, which should shift nothing, yet its vacuum step lies 0.26 ± 0.05 V from that of the stack with no layer, for an unknown cause. So the zero of these shifts is unsure by about that much, and those from the blank were mostly more negative than the measured ones. This layer's mean shift is negative from the blank and positive from the stack with no layer, so the calculation doesn't show which way it moves a threshold.", "threshold_shift_of_all_cells_V": {"mean": -0.153, "standard_error": 0.073, "cells": 128, "mean_from_the_stack_with_no_layer": 0.112}, "r2SCAN": {"vacuum_step_hafnia_less_silica_eV": -2.366, "slab_gap_eV": 2.77, "highest_filled_state_shares": {"O": 0.95, "Si": 0.04, "Hf": 0.0, "Nb": 0.0, "Tm": 0.01}, "lowest_empty_state_shares": {"O": 0.31, "Si": 0.01, "Hf": 0.03, "Nb": 0.64, "Tm": 0.01}, "threshold_shift_V": 0.575, "largest_force_left_eV_per_angstrom": 0.105, "dopants": {"Nb": {"effective_coordination_number": 4.66, "oxygen_bond_angstrom": 1.917, "share_of_its_oxygens_on_Si": 0.33, "share_of_its_oxygens_on_Hf": 0.44}, "Tm": {"effective_coordination_number": 4.38, "oxygen_bond_angstrom": 2.158, "share_of_its_oxygens_on_Si": 0.53, "share_of_its_oxygens_on_Hf": 0.35}}, "Si_O_Si_bridges": 41, "oxygens_on_one_Si": 14, "O_O_bonds": 0}, "structure_from_the_learned_potentials": {"cell_angstrom": [10.5, 10.5, 30.0], "elements": "O O Si O Si O Si O O O O Si O Si O O Si O O O O O O Si O O O O Si O O O Si Si Si O O Si O O Si O Si O O Si Si O O Si O Si Si O Si Si O O O O O O O O O O O Si O O Si Si Hf O O Hf O Hf Hf O O O O O O Hf O Hf O O O O O Hf Hf O Hf Hf O O Hf Hf O O Hf Hf Hf O O Hf O Hf O O O O O O Hf Hf O O O Hf O Hf O O O O O O O O O O O O Hf O O O Hf Hf O O Nb O O O Tm O O O Nb Tm O Tm Nb Tm Nb O O O O O O O", "tags": "111000110001001010101111110011110111101001001100010100001011100110110101222222112212222211212222122111211211212111222212121211211121111121121121111111111111111111111111", "positions_angstrom": [[7.145, 2.426, 10.596], [3.336, 5.578, 10.246], [0.386, 6.13, 10.939], [10.055, 2.446, 9.277], [4.059, 4.326, 6.327], [10.076, 6.903, 8.118], [3.038, 5.832, 11.823], [6.657, 4.788, 11.166], [9.13, 8.247, 6.24], [6.52, 6.773, 8.082], [8.006, 0.011, 6.172], [4.31, 8.63, 10.964], [5.602, 4.932, 6.261], [1.937, 6.441, 6.019], [1.031, 7.379, 10.082], [5.473, 0.71, 6.909], [6.884, 6.75, 14.129], [7.048, 4.171, 8.314], [7.492, 7.517, 12.844], [9.766, 10.467, 8.025], [9.086, 0.345, 10.448], [5.519, 7.98, 10.158], [3.336, 9.362, 9.91], [3.335, 0.552, 9.738], [4.739, 0.891, 10.409], [9.473, 6.337, 11.658], [3.003, 5.303, 5.481], [2.064, 6.485, 7.644], [9.404, 10.475, 11.964], [6.239, 0.29, 14.644], [2.179, 3.312, 9.594], [3.604, 4.744, 12.778], [3.913, 1.186, 6.753], [8.577, 7.655, 11.667], [6.515, 3.706, 9.87], [4.155, 7.0, 17.144], [1.453, 5.932, 12.117], [9.46, 9.825, 6.535], [3.139, 6.91, 14.634], [7.665, 1.368, 8.366], [1.809, 9.397, 6.276], [8.028, 7.856, 10.155], [6.841, 5.403, 7.258], [6.835, 9.361, 8.285], [9.545, 8.874, 12.044], [0.638, 3.317, 10.1], [6.793, 7.977, 9.14], [0.389, 10.054, 5.751], [3.007, 0.001, 6.044], [3.108, 6.264, 16.147], [3.948, 2.685, 6.035], [3.493, 4.216, 9.364], [1.074, 7.456, 8.479], [0.328, 6.162, 5.714], [9.141, 1.09, 9.041], [9.542, 6.713, 6.592], [4.764, 10.178, 17.201], [3.537, 4.511, 7.808], [4.897, 3.528, 9.721], [5.533, 2.95, 12.974], [0.169, 4.854, 9.985], [3.166, 1.264, 8.199], [1.465, 8.93, 7.839], [0.686, 2.856, 11.65], [4.782, 9.44, 12.339], [2.218, 7.992, 5.514], [0.272, 0.532, 12.64], [6.452, 4.278, 12.722], [8.254, 5.712, 6.479], [2.017, 0.884, 10.647], [6.946, 0.243, 7.415], [1.493, 1.492, 12.077], [9.807, 8.881, 24.082], [2.803, 2.384, 22.513], [8.052, 4.788, 24.508], [8.056, 0.974, 22.993], [9.801, 2.386, 22.51], [4.554, 0.974, 22.996], [8.267, 5.186, 18.72], [8.045, 1.246, 20.758], [2.803, 7.632, 22.497], [1.055, 10.026, 24.514], [4.264, 8.677, 19.951], [8.058, 10.03, 24.514], [9.805, 5.104, 22.694], [6.306, 8.883, 24.086], [6.304, 10.358, 22.704], [1.056, 6.219, 22.976], [5.899, 5.593, 13.556], [2.791, 0.574, 18.64], [4.552, 10.029, 24.519], [0.778, 1.212, 20.797], [9.81, 7.632, 22.494], [2.805, 3.637, 24.095], [6.304, 3.64, 24.09], [8.053, 2.344, 24.466], [0.891, 10.498, 19.171], [9.803, 3.638, 24.092], [9.806, 10.358, 22.698], [6.648, 9.417, 19.577], [4.681, 10.484, 19.248], [1.064, 5.268, 18.548], [4.556, 2.342, 24.47], [7.793, 3.7, 19.968], [6.182, 7.621, 20.368], [1.055, 0.973, 22.992], [9.702, 2.52, 20.403], [9.494, 9.326, 19.19], [1.055, 7.583, 24.452], [9.976, 7.714, 20.368], [1.055, 4.782, 24.51], [4.968, 5.254, 17.94], [10.136, 4.32, 19.654], [3.795, 4.754, 16.216], [6.305, 5.105, 22.688], [8.058, 7.59, 24.448], [6.3, 2.385, 22.51], [2.807, 5.102, 22.696], [2.857, 7.315, 20.408], [8.056, 6.223, 22.974], [9.886, 6.698, 18.519], [4.556, 4.786, 24.51], [4.626, 6.418, 20.936], [2.804, 8.88, 24.084], [0.98, 6.362, 20.763], [2.771, 0.156, 16.549], [1.05, 2.339, 24.467], [7.612, 0.365, 16.904], [6.477, 6.411, 18.833], [1.415, 3.524, 17.771], [6.307, 7.635, 22.496], [6.522, 2.789, 15.752], [3.289, 9.58, 14.876], [1.403, 3.75, 14.934], [1.317, 8.813, 20.218], [6.888, 4.634, 17.279], [4.558, 7.589, 24.448], [4.949, 3.916, 19.409], [6.062, 2.653, 20.353], [2.805, 10.357, 22.701], [8.151, 6.733, 20.71], [2.891, 5.799, 19.065], [4.555, 6.221, 22.975], [8.002, 0.256, 18.863], [9.411, 4.445, 16.986], [9.178, 2.472, 15.428], [0.456, 2.988, 16.216], [2.633, 1.705, 13.155], [1.119, 1.249, 16.179], [1.525, 6.328, 16.689], [10.482, 7.967, 16.712], [3.63, 7.426, 11.996], [9.785, 1.383, 18.692], [1.343, 9.375, 17.384], [5.808, 1.055, 16.196], [8.584, 0.311, 14.936], [7.869, 6.09, 15.225], [6.123, 1.185, 11.926], [4.2, 8.352, 13.929], [3.507, 3.275, 14.22], [7.924, 4.044, 15.583], [7.804, 3.97, 13.653], [9.474, 9.069, 15.405], [8.12, 0.459, 12.822], [5.822, 7.888, 14.718], [6.177, 1.426, 18.718], [4.724, 1.14, 20.867], [3.99, 1.724, 15.867]]}, "structure_after_r2SCAN": {"cell_angstrom": [10.5, 10.5, 30.0], "elements": "O O Si O Si O Si O O O O Si O Si O O Si O O O O O O Si O O O O Si O O O Si Si Si O O Si O O Si O Si O O Si Si O O Si O Si Si O Si Si O O O O O O O O O O O Si O O Si Si Hf O O Hf O Hf Hf O O O O O O Hf O Hf O O O O O Hf Hf O Hf Hf O O Hf Hf O O Hf Hf Hf O O Hf O Hf O O O O O O Hf Hf O O O Hf O Hf O O O O O O O O O O O O Hf O O O Hf Hf O O Nb O O O Tm O O O Nb Tm O Tm Nb Tm Nb O O O O O O O", "tags": "111000110001001010101111110011110111101001001100010100001011100110110101222222112212222211212222122111211211212111222212121211211121111121121121111111111111111111111111", "positions_angstrom": [[7.149, 2.519, 10.613], [3.283, 5.702, 10.148], [0.38, 6.147, 10.933], [10.055, 2.446, 9.277], [4.059, 4.326, 6.327], [10.076, 6.903, 8.118], [3.042, 5.987, 11.725], [6.694, 4.936, 11.104], [9.13, 8.247, 6.24], [6.52, 6.773, 8.082], [8.006, 0.011, 6.172], [4.335, 8.714, 10.878], [5.602, 4.932, 6.261], [1.937, 6.441, 6.019], [1.014, 7.406, 10.084], [5.473, 0.71, 6.909], [6.942, 7.008, 14.03], [7.048, 4.171, 8.314], [7.484, 7.733, 12.705], [9.766, 10.467, 8.025], [9.142, 0.344, 10.435], [5.537, 7.976, 10.159], [3.399, 9.455, 9.817], [3.332, 0.636, 9.742], [4.692, 1.039, 10.453], [9.471, 6.369, 11.665], [3.003, 5.303, 5.481], [2.064, 6.485, 7.644], [9.464, 10.482, 11.938], [6.189, 0.652, 14.377], [2.189, 3.351, 9.632], [3.763, 4.96, 12.637], [3.913, 1.186, 6.753], [8.641, 7.728, 11.59], [6.518, 3.787, 9.872], [4.128, 7.334, 16.882], [1.471, 5.959, 12.097], [9.46, 9.825, 6.535], [3.11, 7.095, 14.405], [7.665, 1.368, 8.366], [1.809, 9.397, 6.276], [8.082, 7.903, 10.089], [6.841, 5.403, 7.258], [6.835, 9.361, 8.285], [9.677, 8.891, 11.979], [0.624, 3.348, 10.082], [6.793, 7.977, 9.14], [0.389, 10.054, 5.751], [3.007, 0.001, 6.044], [3.108, 6.512, 15.927], [3.948, 2.685, 6.035], [3.483, 4.284, 9.368], [1.074, 7.456, 8.479], [0.328, 6.162, 5.714], [9.141, 1.09, 9.041], [9.542, 6.713, 6.592], [4.788, 10.468, 16.979], [3.537, 4.511, 7.808], [4.894, 3.649, 9.778], [5.589, 3.152, 12.956], [0.158, 4.883, 9.968], [3.166, 1.264, 8.199], [1.465, 8.93, 7.839], [0.65, 2.905, 11.639], [4.848, 9.545, 12.225], [2.218, 7.992, 5.514], [0.274, 0.613, 12.682], [6.494, 4.473, 12.661], [8.254, 5.712, 6.479], [2.008, 0.897, 10.677], [6.946, 0.243, 7.415], [1.487, 1.571, 12.075], [9.802, 9.333, 23.798], [2.799, 2.836, 22.23], [8.048, 5.24, 24.225], [8.051, 1.426, 22.71], [9.797, 2.838, 22.227], [4.55, 1.426, 22.713], [8.28, 5.612, 18.497], [8.037, 1.665, 20.494], [2.799, 8.084, 22.213], [1.051, 10.478, 24.23], [4.278, 9.074, 19.668], [8.054, 10.482, 24.231], [9.801, 5.557, 22.41], [6.301, 9.335, 23.802], [6.299, 10.811, 22.421], [1.052, 6.672, 22.693], [5.988, 5.779, 13.556], [2.793, 0.897, 18.385], [4.547, 10.482, 24.236], [0.767, 1.609, 20.509], [9.806, 8.084, 22.21], [2.801, 4.089, 23.811], [6.3, 4.093, 23.806], [8.048, 2.796, 24.182], [0.875, 10.894, 18.875], [9.799, 4.09, 23.809], [9.802, 10.811, 22.415], [6.65, 9.84, 19.355], [4.686, 10.884, 18.991], [1.08, 5.627, 18.356], [4.552, 2.794, 24.186], [7.799, 4.098, 19.701], [6.179, 8.038, 20.093], [1.051, 1.425, 22.709], [9.695, 2.926, 20.118], [9.483, 9.747, 18.961], [1.05, 8.036, 24.169], [9.985, 8.133, 20.089], [1.051, 5.234, 24.227], [4.993, 5.638, 17.717], [10.124, 4.751, 19.477], [3.835, 5.029, 16.035], [6.301, 5.558, 22.405], [8.053, 8.042, 24.164], [6.296, 2.837, 22.226], [2.802, 5.554, 22.413], [2.859, 7.741, 20.125], [8.051, 6.675, 22.691], [9.903, 7.099, 18.27], [4.552, 5.238, 24.227], [4.626, 6.843, 20.663], [2.8, 9.333, 23.801], [0.99, 6.788, 20.504], [2.795, 0.408, 16.321], [1.046, 2.791, 24.183], [7.613, 0.61, 16.66], [6.488, 6.836, 18.563], [1.444, 3.852, 17.672], [6.302, 8.087, 22.212], [6.615, 3.073, 15.633], [3.299, 9.785, 14.692], [1.457, 4.049, 14.804], [1.308, 9.234, 19.959], [6.909, 5.026, 17.054], [4.554, 8.041, 24.164], [4.955, 4.318, 19.189], [6.079, 3.043, 20.073], [2.8, 10.809, 22.417], [8.151, 7.14, 20.448], [2.905, 6.191, 18.832], [4.551, 6.673, 22.692], [8.0, 0.643, 18.606], [9.46, 4.818, 16.824], [9.255, 2.825, 15.324], [0.52, 3.301, 16.098], [2.626, 1.87, 13.138], [1.13, 1.542, 16.062], [1.539, 6.565, 16.471], [10.507, 8.213, 16.37], [3.583, 7.591, 11.9], [9.764, 1.801, 18.401], [1.343, 9.643, 17.139], [5.829, 1.364, 15.972], [8.704, 0.695, 14.772], [8.022, 6.43, 15.084], [6.116, 1.288, 11.965], [4.231, 8.527, 13.799], [3.547, 3.513, 14.093], [7.991, 4.381, 15.435], [7.901, 4.216, 13.528], [9.529, 9.409, 15.138], [8.146, 0.475, 12.731], [5.855, 8.113, 14.624], [6.183, 1.819, 18.432], [4.717, 1.563, 20.597], [4.006, 2.018, 15.73]]}, "notes_on_the_results": {"known_limit": "Where our DFT code holds a lanthanide's 4f shell in the core, it uses pslibrary's PAW files with an added f projector. That projector was set by agreement with VASP, so a repeat in VASP isn't wholly independent. "}, "run_times": ["melt and quench of 2 cells with the learned potential PET-MAD, 64 runs (168 atoms): 2,195 to 6,364 s each on 4 vCPUs (AMD EPYC, Intel Xeon).", "r²SCAN relaxation in our DFT code, 128 runs (168 atoms): 156 to 834 s each on 16 vCPUs (AMD EPYC, Intel Xeon).", "HSE06 single point in our DFT code, 4 runs (168 atoms): 662 to 961 s each on 16 vCPUs (AMD EPYC)."]}